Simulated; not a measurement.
{"formula": "Au5GeBi", "space_group": "P4/mmm", "property": "band gap", "method": {"name": "HSE06, without phonons or spin–orbit coupling, but for the values that name the coupling", "program": "dft", "known_error": "In our tests HSE06 closed several narrow gaps, of up to 0.3 eV, and an optical one of 0.75 eV. A zero can also be false where the real crystal has a lower symmetry."}, "values": {"band_gap_eV": 0.0, "band_gap_with_spin_orbit_eV": 0.0}, "structure": {"cell": {"a": 4.094, "c": 8.586}, "sites": [["Au", "1a", 0, 0, 0], ["Au", "4i", 0, 0.5, 0.2451], ["Ge", "1c", 0.5, 0.5, 0], ["Bi", "1b", 0, 0, 0.5]], "relaxed_in": "r²SCAN", "starting_structure": "a calculated one from the Alexandria database"}, "ground_state": {"method": "r²SCAN", "program": "dft", "energy_above_hull_meV_per_atom": 147, "band_gap_eV": 0.0, "band_gap_with_spin_orbit_eV": 0.0, "magnetic_order": "none"}, "notes_on_the_results": {"notes": ["When HSE06 is made self-consistent with spin–orbit coupling, there is still no gap."]}, "run_times": {"this_property": ["HSE06 single point with band energies (7 atoms, 128 k-points, bands at 7 k-points): 21 s on 16 vCPUs (AMD EPYC).", "r²SCAN+SOC single point with band energies (7 atoms, 192 k-points, with a search for the band edges over many further k-points): 9 s on 16 vCPUs (AMD EPYC).", "HSE06+SOC single point with band energies (7 atoms, 128 k-points, bands at 1 k-point): 60 s on 32 vCPUs (AMD EPYC).", "Together these used 40 vCPU-minutes."]}}